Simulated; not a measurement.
{"formula": "La2Pt4CuP3", "space_group": "P-4m2", "property": "relaxed structure and formation energy", "method": {"name": "r²SCAN", "program": "our DFT code", "known_error": "On compounds other than oxides and halides in our tests, it missed measured formation enthalpies by 0.06 eV per atom and volumes by 1.6% on average. Its competing phases and elements may have used any of our builds. Put on one zero, their energies agreed within 0.13 meV per atom in nine of ten, but about one magnetic run in fifty ended in another state."}, "notes": ["A learned potential took the relaxation's first steps, and DFT finished it. No distortion of lower symmetry was looked for, except any that an order of spins or orbitals brings, so the crystal may be unstable against one.", "The values with spin–orbit coupling rest on a further run, with no atom moved. All the others leave it out. In our tests on six compounds, our DFT code and VASP differed by 0.01 eV per atom on average in the coupling's effect on the formation energy.", "The hull is built from a list of measured and predicted phases of these elements, in the same method. Most of those were relaxed by a learned potential and then loosely by DFT, which in a few left the potential's cell as it was.", "In our tests the cohesive energies of 22 transition metals missed by 0.4 eV per atom on average, and a compound carries its elements' errors in proportion.", "The states at the Fermi level are averaged over about 0.1 eV.", "A label such as Pt1 counts that element's sites, in the structure's order.", "The formation energy is relative to double hcp La, fcc Pt, fcc Cu and black P (measured enthalpies usually start from red P or else from white P, which lies higher).", "Our list of phases has no other structure of this formula, so none was compared."], "structure": {"cell": {"a": 4.313, "c": 9.632}, "sites": [["La", "2g", 0, 0.5, 0.252], ["Pt", "1a", 0, 0, 0], ["Pt", "1b", 0.5, 0.5, 0], ["Pt", "2g", 0, 0.5, 0.6223], ["Cu", "1c", 0.5, 0.5, 0.5], ["P", "1d", 0, 0, 0.5], ["P", "2g", 0, 0.5, 0.8688]], "relaxed_in": "r²SCAN", "before_relaxation": {"source": "a calculated one from the Alexandria database", "space_group": "P-4m2", "cell": {"a": 4.324, "c": 9.717}, "sites": [["La", "2g", 0, 0.5, 0.2517], ["Pt", "1a", 0, 0, 0], ["Pt", "1b", 0.5, 0.5, 0], ["Pt", "2g", 0, 0.5, 0.6237], ["Cu", "1c", 0.5, 0.5, 0.5], ["P", "1d", 0, 0, 0.5], ["P", "2g", 0, 0.5, 0.8681]]}}, "values": {"formation_energy_eV_per_atom": -1.045, "energy_above_hull_meV_per_atom": 99, "cohesive_energy_eV_per_atom": 5.51, "band_gap_eV": 0.0, "states_at_fermi_level_per_eV_per_atom": 0.43, "unenhanced_sommerfeld_coefficient_mJ_per_K2_per_mol_of_atoms": 1.01, "density_g_per_cm3": 11.26, "volume_Å3_per_atom": 17.92, "magnetic_order": "none", "formation_energy_with_spin_orbit_eV_per_atom": -1.029, "band_gap_with_spin_orbit_eV": 0.0, "states_at_fermi_level_with_spin_orbit_per_eV_per_atom": 0.41, "dimensions_of_bonding": 3, "is_polar": false, "nearest_neighbours_Å": {"Pt–P": 2.37, "Pt–Cu": 2.46, "La–Cu": 3.22}, "neighbours": {"La": "2 Cu at 3.22 Å, 6 P (2 at 3.22 and 4 at 3.26 Å) and 8 Pt (4 at 3.25 and 4 at 3.28 Å) [LaP₆ trigonal prism; 1 more P at 3.69 Å]", "Pt1 and Pt2": "4 P at 2.50 Å, 4 Pt at 3.05 Å and 4 La at 3.25 Å [PtP₄ tetrahedron, angles 105 to 119°]", "Pt3": "3 P (1 at 2.37 and 2 at 2.46 Å), 2 Cu at 2.46 Å and 4 La at 3.28 Å", "Cu": "4 Pt at 2.46 Å and 4 La at 3.22 Å", "P1": "4 Pt at 2.46 Å and 4 La at 3.22 Å", "P2": "5 Pt (1 at 2.37 and 4 at 2.50 Å) and 4 La at 3.26 Å"}, "lowest_mixture_of_other_formulas": [{"formula": "La2Pt4P3", "space_group": "I-4m2", "share_of_atoms": 0.814, "formation_energy_eV_per_atom": -1.27, "structure_is_by_analogy": true}, {"formula": "PtCu7", "space_group": "Fm-3m", "share_of_atoms": 0.114, "formation_energy_eV_per_atom": -0.088, "structure_is_from": "Alexandria"}, {"formula": "LaPtP", "space_group": "P6_3/mmc", "share_of_atoms": 0.057, "formation_energy_eV_per_atom": -1.553, "structure_is_from": "the Materials Project"}, {"formula": "PtP2", "space_group": "Pa-3", "share_of_atoms": 0.014, "formation_energy_eV_per_atom": -0.794, "structure_is_from": "the Materials Project"}], "energy_above_that_mixture_meV_per_atom": 99}, "notes_on_the_results": {"notes": ["Through its 6 P, La shares faces with 2 La, edges with 2 La and 9 Pt, and corners with 8 La (La–P–La 123 to 138°) and 10 Pt. Through their 4 P, Pt1 and Pt2 each share edges with 4 La and 4 Pt, and corners with 8 La and 8 Pt (Pt–P–Pt 119 to 120°). Through its 3 P, Pt3 shares edges with 5 La, and corners with 2 La and 10 Pt (Pt–P–Pt 103 to 123°). That count leaves out Cu.", "No lower state came from starting with parallel or opposed spins."]}, "run_times": {"relaxation_and_ground_state": ["The learned potential PET-MAD, first guess at the structure, which DFT may not use (10 atoms): 8 s on 4 vCPUs (AMD EPYC).", "Our DFT code, r²SCAN single point, 9 runs (10 atoms): from 7 s (192 k-points, light settings) to 37 s (192 k-points, spin-polarised, light settings) on 4 vCPUs (Intel Xeon), summing to 3.4 min.", "Our DFT code, r²SCAN single point, 3 runs (20 atoms, spin-polarised, light settings): from 21 s (128 k-points) to 33 s (96 k-points) on 16 vCPUs, summing to 80 s.", "Our DFT code, r²SCAN relaxation (10 atoms, 216 k-points, 5 steps): 18 s on 4 vCPUs (Intel Xeon).", "Our DFT code, r²SCAN single point with band energies (10 atoms, 256 k-points, bands at 126 k-points): 15 s on 16 vCPUs (Intel Xeon).", "Our DFT code, r²SCAN single point with density of states (10 atoms, 147 k-points, 1,176-point k-mesh for the density of states): 34 s on 4 vCPUs (Intel Xeon).", "Our DFT code, r²SCAN+SOC single point with density of states (10 atoms, 147 k-points, 1,176-point k-mesh for the density of states): 20 s on 16 vCPUs (AMD EPYC).", "Together these used 48 vCPU-minutes."]}}